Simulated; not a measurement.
{"formula": "Cu2NiCr3Se8", "space_group": "R-3m", "property": "altermagnetism and spin splitting", "method": {"name": "r²SCAN", "program": "dft", "known_error": "Its classing of a given order agreed with a second analysis for all 137 antiferromagnets in our tests, so it is as sure as the calculated order and structure."}, "notes": ["These values belong to the calculated collinear order, which may well not be the real one, and another order would have others.", "The remaining notes are on the crystal's structure and ground state.", "Without a U, r²SCAN can turn an insulating sulfide or selenide with moments into a metal, as r²SCAN did GaV₄S₈ in our tests, though most such metals had no gap in HSE06 either.", "r²SCAN can give a metal moments that are too large, or that the real one lacks, and can choose the wrong order."], "caution": "The crystal's structure or ground state is in some doubt; see the notes after the results.", "structure": {"cell": {"a": 7.251, "c": 18.037}, "sites": [["Cu", "6c", 0, 0, 0.3732], ["Ni", "3a", 0, 0, 0], ["Cr", "9d", 0.5, 0, 0.5], ["Se", "6c", 0, 0, 0.2422], ["Se", "18h", 0.1545, 0.8455, 0.0836]], "relaxed_in": "r²SCAN", "starting_structure": "a calculated one from the Materials Project"}, "values": {"is_altermagnet": false, "largest_spin_moment_within_a_sphere_μB": 2.82}, "ground_state": {"method": "r²SCAN", "program": "dft", "energy_above_hull_meV_per_atom": 13, "magnetic_order": "antiferromagnetic", "kind_of_order_is_decided_in_this_method": false}, "notes_on_the_results": {"notes": ["In the calculated order, spins are parallel out to 6.28 Å, and opposed in all of the Cr–Cr pairs at 6.37 Å and in none at 7.25 Å. The real crystal's pattern can be another.", "It isn't an altermagnet, since a translation takes one spin's atoms to the other's, which makes the two spins' bands the same at every k-point. None of the orders that were searched is one.", "The remaining notes are on the crystal's structure and ground state.", "The magnetic order is undecided, since the lowest states are too close to rank with confidence."]}}